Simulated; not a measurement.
{"material": "amorphous Sc₀.₉Ca₀.₁O₁.₄₅ on 4H-SiC", "family": "amorphous insulators on GaN and silicon carbide", "design": {"channel": "4H-SiC", "host": "Sc", "guest": "Ca", "share": 0.1, "nitrogen": 0}, "what": "one cell of amorphous Sc₀.₉Ca₀.₁O₁.₄₅", "formula": "Ca4Sc40O64", "method": "Quenched from the melt with the learned potential PET-MAD, which also gave the vibrations, and relaxed with its cell in r²SCAN (our DFT code). The gap with vibrations is from one snapshot, so its difference from the gap at rest is noisy. A gap is at Γ. It passes over one filled level for every 20 anions, and up to as many empty ones that are spread over fewer than ten atoms. Our DFT code is version 0.2.0, and VASP is version 6.6.1, in our patched build r10. PET-MAD gives forces in two ways, as the gradient of its energy and by a quicker direct prediction, which needn't agree with it. This cell was quenched with the gradient, and the glasses in the method's own check against measurements with the direct forces. The optical permittivity is from r²SCAN in VASP.", "check_against_measurements": {"summary": "Barriers for holes were compared with 18 photoemission values from three groups, mostly of simple oxides on GaN. A change of insulator within one group's values was 0.63 eV off, against 1.03 eV for predicting no change, but among the metal oxides alone it was hardly better than predicting no change. Barriers for electrons failed the same check (1.6 eV off, no better than no change), and oxynitrides, the interface's own dipole and the other properties are unchecked.", "properties": {"barrier for holes": {"bar": "missed, with an error in a change of 0.63 eV, where 0.5 was allowed and predicting no change gives 1.03", "least_change_taken_as_resolved": "0.65 eV"}}, "failed": {"barrier for electrons": "an error in a change of 1.63 eV, against a bar of 0.50 and 1.60 for predicting no change"}}, "known_limit": "Against 12 measured cases on GaN and SiC, ten of this method's conduction edges were within about 0.8 eV, as often high as low. MgO's was about 3 eV too low, and that of an oxide of Al and Ti 1.5 eV too high. So a change in the barrier for electrons between insulators was no better than predicting none.", "caveats": ["By our own rule, a cell is partly crystallised if its cations' strongest Bragg peak is over half a perfect crystal's. Glassy ones have 0.15 to 0.4 of it, and some lie between.", "The hybrid's gaps of these glasses can miss those of real films by about 2 eV either way. Silica's is 9.9 eV against a measured 8.9 (Afanas'ev and Stesmans, 2000), and MgO's barriers on GaN are 2.3 eV for holes and 0.1 for electrons, against a measured 1.2 and 2.8 (Supardan and colleagues, 2019)."], "quench_ps": 13.8, "partly_crystallised": false, "density_g_cm3": 3.676, "optical_permittivity_zz": 4.158, "gap_ev": {"r2scan": 4.238, "hse06": 5.44, "dielectric_dependent_pbe0": 6.108, "dielectric_dependent_pbe0_with_vibrations": 5.856}, "cations": {"Ca": {"anions_around": 6.75, "median_bond_angstrom": 2.445}, "Sc": {"anions_around": 5.85, "median_bond_angstrom": 2.118}}, "largest_force_left_ev_angstrom": 0.028, "structure_from_learned_potential": {"lattice_angstrom": [[11.081, 0.0, 0.0], [0.0, 11.081, 0.0], [0.0, 0.0, 11.081]], "sites_fractional": [["Sc", 0.1744, 0.4957, 0.7513], ["Ca", 0.682, 0.6071, 0.183], ["Sc", 0.2069, 0.2881, 0.0283], ["O", 0.6842, 0.2821, 0.4279], ["Sc", 0.9729, 0.7215, 0.2979], ["O", 0.2945, 0.5656, 0.1104], ["Sc", 0.7532, 0.9096, 0.2891], ["Sc", 0.0462, 0.0288, 0.2168], ["O", 0.4333, 0.1018, 0.3334], ["O", 0.1331, 0.1273, 0.0653], ["O", 0.3925, 0.8276, 0.2877], ["Sc", 0.7539, 0.7039, 0.5522], ["O", 0.7588, 0.6202, 0.7316], ["O", 0.6417, 0.1505, 0.9584], ["O", 0.8092, 0.2904, 0.6784], ["O", 0.928, 0.2921, 0.4352], ["Sc", 0.1691, 0.4791, 0.2744], ["O", 0.9203, 0.8852, 0.212], ["Ca", 0.2243, 0.1579, 0.7354], ["Sc", 0.4689, 0.6829, 0.3642], ["Ca", 0.2849, 0.9609, 0.4074], ["Sc", 0.9417, 0.788, 0.0364], ["O", 0.1503, 0.1044, 0.3394], ["O", 0.2365, 0.632, 0.8564], ["Sc", 0.675, 0.3447, 0.0138], ["O", 0.1835, 0.9184, 0.1792], ["O", 0.6064, 0.8047, 0.583], ["Sc", 0.2629, 0.9784, 0.0337], ["Sc", 0.6914, 0.9313, 0.6915], ["O", 0.6557, 0.953, 0.1323], ["O", 0.8522, 0.7927, 0.4264], ["O", 0.5567, 0.7005, 0.0458], ["O", 0.4655, 0.4485, 0.9853], ["O", 0.6205, 0.7731, 0.2924], ["O", 0.9252, 0.1656, 0.1886], ["Sc", 0.3624, 0.4393, 0.5555], ["O", 0.8529, 0.8361, 0.6688], ["Sc", 0.7055, 0.4487, 0.677], ["O", 0.1053, 0.8261, 0.408], ["Sc", 0.5044, 0.8474, 0.138], ["Sc", 0.6781, 0.1886, 0.7769], ["O", 0.2846, 0.3296, 0.1908], ["O", 0.9124, 0.994, 0.9955], ["O", 0.1253, 0.3963, 0.8976], ["O", 0.8706, 0.6506, 0.1649], ["Sc", 0.4003, 0.6364, 0.9642], ["Sc", 0.4625, 0.7242, 0.6543], ["O", 0.6367, 0.3616, 0.8304], ["O", 0.9682, 0.6108, 0.9396], ["O", 0.3185, 0.3865, 0.7233], ["O", 0.7786, 0.398, 0.1798], ["Sc", 0.1352, 0.5724, 0.0082], ["Sc", 0.8127, 0.2618, 0.2872], ["O", 0.0281, 0.1584, 0.8404], ["O", 0.0678, 0.4402, 0.1257], ["O", 0.2797, 0.624, 0.3436], ["O", 0.4216, 0.3471, 0.413], ["O", 0.9379, 0.0569, 0.5042], ["O", 0.0424, 0.5728, 0.3896], ["O", 0.0436, 0.829, 0.8713], ["Sc", 0.1905, 0.8381, 0.7525], ["Sc", 0.0306, 0.4353, 0.5178], ["O", 0.6663, 0.0857, 0.6056], ["O", 0.7955, 0.044, 0.7973], ["Sc", 0.9678, 0.3252, 0.7845], ["Sc", 0.6685, 0.6631, 0.8975], ["Sc", 0.4505, 0.3409, 0.8316], ["O", 0.7237, 0.5245, 0.9927], ["O", 0.3056, 0.798, 0.6021], ["O", 0.277, 0.1497, 0.531], ["O", 0.9847, 0.5004, 0.7022], ["O", 0.0785, 0.2917, 0.6385], ["O", 0.0698, 0.7307, 0.6432], ["Sc", 0.5926, 0.4301, 0.4305], ["Sc", 0.5583, 0.1138, 0.2049], ["Sc", 0.2967, 0.2282, 0.3497], ["Sc", 0.0799, 0.1797, 0.4893], ["O", 0.5843, 0.9321, 0.8393], ["O", 0.341, 0.7992, 0.0421], ["O", 0.1605, 0.3516, 0.4051], ["Sc", 0.4366, 0.4227, 0.1613], ["O", 0.7255, 0.5338, 0.5057], ["O", 0.5616, 0.2875, 0.1573], ["O", 0.4342, 0.0225, 0.0768], ["O", 0.338, 0.2202, 0.9259], ["O", 0.1995, 0.5225, 0.574], ["Sc", 0.252, 0.7471, 0.1953], ["Sc", 0.9866, 0.8838, 0.5422], ["Ca", 0.4984, 0.1767, 0.5306], ["Sc", 0.9533, 0.1692, 0.0126], ["O", 0.8654, 0.3205, 0.9528], ["O", 0.5454, 0.3895, 0.6098], ["O", 0.788, 0.7952, 0.9337], ["O", 0.0888, 0.6995, 0.137], ["O", 0.4921, 0.1737, 0.7505], ["O", 0.2958, 0.9739, 0.8474], ["Sc", 0.8934, 0.4876, 0.0662], ["Sc", 0.967, 0.9888, 0.8094], ["O", 0.5265, 0.5306, 0.2825], ["O", 0.0979, 0.9737, 0.6738], ["Sc", 0.8012, 0.1779, 0.5258], ["Sc", 0.9392, 0.6815, 0.7704], ["Sc", 0.184, 0.6852, 0.4973], ["Sc", 0.7268, 0.9738, 0.9635], ["O", 0.502, 0.6497, 0.8094], ["Sc", 0.4623, 0.0628, 0.8913], ["O", 0.7176, 0.0849, 0.3161], ["O", 0.4563, 0.5985, 0.5262]]}, "structure_after_r2scan": {"lattice_angstrom": [[11.151, -0.029, -0.228], [-0.029, 10.898, -0.151], [-0.228, -0.151, 11.092]], "sites_fractional": [["Sc", 0.1781, 0.4947, 0.7438], ["Ca", 0.6799, 0.6115, 0.1824], ["Sc", 0.2105, 0.2826, 0.0233], ["O", 0.6792, 0.2843, 0.4218], ["Sc", 0.9715, 0.718, 0.301], ["O", 0.3011, 0.5604, 0.0989], ["Sc", 0.7543, 0.9085, 0.293], ["Sc", 0.0399, 0.0236, 0.2018], ["O", 0.4329, 0.0996, 0.3397], ["O", 0.1418, 0.1243, 0.0716], ["O", 0.3788, 0.8306, 0.2882], ["Sc", 0.7537, 0.7058, 0.5544], ["O", 0.7611, 0.6256, 0.7352], ["O", 0.6422, 0.1573, 0.9603], ["O", 0.8078, 0.2914, 0.676], ["O", 0.9213, 0.292, 0.4353], ["Sc", 0.1563, 0.4783, 0.2662], ["O", 0.9152, 0.8856, 0.2157], ["Ca", 0.2239, 0.1605, 0.732], ["Sc", 0.4631, 0.6862, 0.3657], ["Ca", 0.286, 0.9588, 0.4298], ["Sc", 0.9541, 0.7967, 0.0402], ["O", 0.1518, 0.0858, 0.3342], ["O", 0.236, 0.6342, 0.8547], ["Sc", 0.6676, 0.3531, 0.016], ["O", 0.1356, 0.8817, 0.1256], ["O", 0.6067, 0.8045, 0.5863], ["Sc", 0.2584, 0.9708, 0.0285], ["Sc", 0.6953, 0.9323, 0.6996], ["O", 0.6543, 0.9601, 0.1375], ["O", 0.8502, 0.7878, 0.4271], ["O", 0.5597, 0.7097, 0.0438], ["O", 0.4832, 0.4467, 0.9928], ["O", 0.6115, 0.7802, 0.2946], ["O", 0.9243, 0.1705, 0.192], ["Sc", 0.3631, 0.4392, 0.5532], ["O", 0.8571, 0.8396, 0.6708], ["Sc", 0.7054, 0.45, 0.6785], ["O", 0.1043, 0.8257, 0.408], ["Sc", 0.5008, 0.8519, 0.1442], ["Sc", 0.6827, 0.1926, 0.7789], ["O", 0.2845, 0.3279, 0.1889], ["O", 0.9234, 0.0057, 0.0048], ["O", 0.1352, 0.3977, 0.8883], ["O", 0.8665, 0.6599, 0.16], ["Sc", 0.4046, 0.6361, 0.963], ["Sc", 0.4644, 0.728, 0.657], ["O", 0.6374, 0.3668, 0.8284], ["O", 0.9752, 0.6167, 0.9426], ["O", 0.3225, 0.3867, 0.7199], ["O", 0.782, 0.4044, 0.1746], ["Sc", 0.1387, 0.5561, 1.0], ["Sc", 0.8085, 0.2675, 0.2855], ["O", 0.0372, 0.1667, 0.8501], ["O", 0.0669, 0.4098, 0.1057], ["O", 0.2779, 0.6184, 0.3415], ["O", 0.4153, 0.3481, 0.4083], ["O", 0.9377, 0.0559, 0.5033], ["O", 0.0371, 0.5691, 0.3925], ["O", 0.0471, 0.8319, 0.8702], ["Sc", 0.1907, 0.8358, 0.7535], ["Sc", 0.0271, 0.4335, 0.5147], ["O", 0.6666, 0.0848, 0.6093], ["O", 0.7997, 0.0491, 0.8078], ["Sc", 0.9687, 0.3255, 0.7796], ["Sc", 0.6706, 0.674, 0.8988], ["Sc", 0.4538, 0.3409, 0.8306], ["O", 0.7262, 0.5333, 0.99], ["O", 0.3058, 0.8013, 0.6021], ["O", 0.2756, 0.1527, 0.5299], ["O", 0.9872, 0.5022, 0.6998], ["O", 0.0784, 0.289, 0.6349], ["O", 0.0707, 0.7291, 0.6398], ["Sc", 0.5867, 0.4312, 0.4299], ["Sc", 0.5565, 0.1165, 0.2174], ["Sc", 0.2902, 0.2228, 0.3423], ["Sc", 0.0765, 0.1785, 0.4785], ["O", 0.5895, 0.9304, 0.8439], ["O", 0.3411, 0.7966, 0.0461], ["O", 0.15, 0.3431, 0.3949], ["Sc", 0.4356, 0.4209, 0.1641], ["O", 0.7228, 0.5336, 0.5086], ["O", 0.5665, 0.2886, 0.1667], ["O", 0.4305, 0.0256, 0.0821], ["O", 0.3446, 0.223, 0.9238], ["O", 0.2002, 0.519, 0.5685], ["Sc", 0.2461, 0.7389, 0.1894], ["Sc", 0.9869, 0.8837, 0.5446], ["Ca", 0.4952, 0.1792, 0.5352], ["Sc", 0.9601, 0.1916, 0.0205], ["O", 0.8656, 0.3277, 0.9434], ["O", 0.5446, 0.3882, 0.6068], ["O", 0.7965, 0.8057, 0.9381], ["O", 0.0917, 0.6453, 0.1667], ["O", 0.4943, 0.1709, 0.7527], ["O", 0.2984, 0.9704, 0.8519], ["Sc", 0.8936, 0.4959, 0.063], ["Sc", 0.9714, 0.9944, 0.8171], ["O", 0.5267, 0.536, 0.2827], ["O", 0.0984, 0.9761, 0.679], ["Sc", 0.7937, 0.1702, 0.5155], ["Sc", 0.9435, 0.683, 0.7706], ["Sc", 0.1837, 0.6831, 0.4946], ["Sc", 0.7342, 0.982, 0.9744], ["O", 0.5018, 0.6463, 0.8082], ["Sc", 0.4667, 0.0648, 0.8979], ["O", 0.7258, 0.0846, 0.3314], ["O", 0.4552, 0.6005, 0.5257]]}, "run_times": ["r²SCAN and HSE06 on the channel's crystal in our DFT code (8 atoms): 8 s on 16 vCPUs (Intel Xeon).", "melt and quench of the insulator on the channel with PET-MAD, 10 runs (278 atoms): 861 to 1,828 s each on 16 vCPUs (AMD EPYC, Intel Xeon).", "r²SCAN relaxation of the stack in our DFT code, 10 runs (374 atoms): 223 to 582 s each on 16 vCPUs (Intel Xeon).", "melt, quench and vibrations of the glass with PET-MAD, on its energy's gradient, 6 runs (108 atoms): 3,145 to 6,518 s each on 4 vCPUs (AMD EPYC).", "r²SCAN relaxation of the glass in our DFT code, 6 runs (108 atoms): 77 to 202 s each on 16 vCPUs (AMD EPYC, Intel Xeon).", "levels of the glass in our DFT code, once with HSE06 and twice with dielectric-dependent PBE0, 6 runs (108 atoms): 229 to 616 s each on 16 vCPUs (AMD EPYC)."]}